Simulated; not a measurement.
{"step": "Hf(MeCp)2(CH3)* → Hf(MeCp)(CH3)* + (MeCp)*", "abbreviations": {"MeCp": "methylcyclopentadienyl, C6H7"}, "face": "HfN(100)", "about": "Part of a network of reactions for the thermal atomic layer deposition of HfN on itself. The slab was cut from the crystal at rev-vdW-DF2's lattice (a = 4.529 Å), and is 6.9 Å thick, with its lowest 50% of atoms held and Hf and N outermost. In rev-vdW-DF2 it had the lowest surface energy of 6 endings with the film's own formula, of 6 low-index faces that aren't polar, each in its smallest cell. In rev-vdW-DF2's tests of this slab with Cl, CO and an adatom, a finer k-mesh than the energies' moved an energy of adsorption by up to 0.02 eV (1.1%), a wider cell (where the site was the same) by 0.01 eV (0.6%), and more held layers by 0.07 eV (3.0%), where the percentages are of those energies' mean size. Its low work function can bring the program's warning of density in the vacuum, but 7.5 Å more vacuum moved the energies of NH₃, NH₂ and Br by at most 0.001 eV (0.1% of their binding). Vibrations are taken on a rigid slab, so by the reduced mass the stretch of a bond to one of its N, other than H's, can be a quarter or more too low.", "method": "Plane-wave PAW DFT in our DFT code. rev-vdW-DF2 made the structures and vibrations, from starts that learned potentials proposed, and r²SCAN+rVV10, optB88-vdW and RPBE are single points on those structures. optB88-vdW is close kin to rev-vdW-DF2, so their agreement shows little, and RPBE has no dispersion, so it binds large fragments too weakly. A star marks what is adsorbed. Each fragment is alone in its cell on a clean face, where a film that grows is crowded and rough. Energies are electronic, with no zero-point energy unless they say so. The slab is Hf60N60, with its lowest 60 atoms held, in a cell of 1.54 nm² by 27.5 Å, with a dipole correction. Its k-mesh is 2×2 shifted for structures and 3×3 shifted for energies, which are extrapolated from a Gaussian smearing of 0.2 eV. Each energy had a search for lower electronic states. rev-vdW-DF2's also tested for a magnet, and the other methods have spin only where it found one. Wavenumbers are with the slab held still, so by the reduced mass the stretch of a bond to one of its atoms is too low, by up to about half where that atom is much the lighter. Reactants and products are each at their lowest found, and apart, from runs that aren't among those timed here. Atoms count as bonded within 1.22 times the sum of their covalent radii plus 0.1 Å, and hollows of different stacking aren't told apart.", "search": "The learned potential PET-MAD began 32 scans, and refined the lowest, which it also tried at 24 other places. Another learned potential climbed from 32 copies of the lowest tops. DFT tried 3 of the lowest paths, and a lower one may exist. Moves between sites and conformers are taken to be faster than the step. One calculator jumped between all these structures, which is the likely cause of any warning on its trajectory's energy.", "known_errors": ["Against 15 barriers of small molecules on Ru, Rh, Ir and NiAl, derived from measurements (three are those of functionals that match molecular beams, one of them RPBE), the mean absolute error was 0.41 eV (46% of the mean size) in rev-vdW-DF2, 0.50 (55%) in r²SCAN+rVV10, 0.35 (39%) in optB88-vdW and 0.16 (18%) in RPBE. On average rev-vdW-DF2 put the 7 from the gas 0.56 eV (77%) too low, the 5 splittings on the surface 0.29 eV (31%) too low and the 3 recombinations 0.28 eV (22%) too high. In rev-vdW-DF2, 29 differences between them of over 0.2 eV (0.87 on average) were 58% off, and 86% had the right sign. So rev-vdW-DF2 missed our pass mark (0.2 eV and 25%, with differences under 50% off and 85% right in sign). RPBE met it. Trends between faces are barely tested. No measured case had a halogen, a precursor or a large ligand, or was on Mo or a silicide.", "In all 26 whole reactions that were checked against tabulated enthalpies (of metal halides, carbonyls and RuO₄), all four methods put the way from the gaseous precursor to the film too far uphill, by a mean 1.6 to 1.9 eV a molecule (47% to 57% of the mean size). Their spread doesn't show this error, and how it's shared among the steps is unknown.", "A random 162 steps were searched again on PET-MAD alone, about three times as hard and from another seed. In rev-vdW-DF2 its top was over 0.1 eV lower (about 14% of a typical barrier) in 24, and that much higher in 11. Only 10 of the lower ones were converged saddles that lead to the products, and those were at most 0.5 eV lower.", "As a test of the program alone, VASP made r²SCAN+rVV10 single points on the same structures for 1099 steps of smaller fragments without spin. Its barriers differed from our DFT code's by a mean 0.004 eV (0.6% of their mean size), and by at most 0.03."], "outcome": "The top is a saddle that was converged on DFT's forces, with a negative curvature along its mode. DFT relaxations from its two sides gave the structures before and after it. Those could stop at 0.05 eV/Å, so either may be a shelf and no true minimum. It's the highest point of a path of several stages, not all of which DFT followed.", "top_above_the_reactants_eV": {"r²SCAN+rVV10": 0.86, "optB88-vdW": 0.84, "RPBE": 0.71}, "reaction_energy_eV": {"r²SCAN+rVV10": -0.73, "optB88-vdW": -0.69, "RPBE": -0.94, "signs": "agree"}, "rates": {"about": "By transition-state theory, at kT/h over the highest in free energy of the top and the two sides, with no tunnelling, diffusion or count of equivalent paths. Where two fragments meet, a constant is per site, and is to be multiplied by both coverages. The adsorbate's atoms vibrate harmonically on a rigid slab, with imaginary modes and those under 50 cm⁻¹ raised to that, which understates the entropy of what is loosely bound.", "°C": [200, 300, 400], "forward": {"rev-vdW-DF2_zero_point_change_to_the_top_eV": -0.16, "rev-vdW-DF2_prefactor_over_the_top_at_300_°C_per_s": "2.3e+13", "log10_rate_constant_per_s": {"rev-vdW-DF2": [5.1, 6.7, 7.7], "r²SCAN+rVV10": [5.8, 7.2, 8.2], "optB88-vdW": [6.0, 7.4, 8.3], "RPBE": [7.4, 8.5, 9.3], "range": [2.3, 1.8, 1.6], "range_without_RPBE": [0.9, 0.7, 0.6]}}, "backward": {"rev-vdW-DF2_zero_point_change_to_the_top_eV": -0.04, "rev-vdW-DF2_prefactor_over_the_top_at_300_°C_per_s": "4.0e+11", "log10_rate_constant_per_s": {"rev-vdW-DF2": [-4.2, -1.5, 0.5], "r²SCAN+rVV10": [-4.9, -2.0, 0.0], "optB88-vdW": [-4.3, -1.6, 0.4], "RPBE": [-5.6, -2.6, -0.5], "range": [1.4, 1.1, 1.0], "range_without_RPBE": [0.7, 0.5, 0.5]}}}, "in_rev-vdW-DF2": {"apart": {"Hf(MeCp)2(CH3)*": "Hf to 4 Hf and 1 N; C to 1 Hf (×3); H to 1 Hf (×2)", "Hf(MeCp)(CH3)*": "Hf to 4 Hf and 1 N; C to 1 Hf (×2)", "(MeCp)*": "C to 1 Hf (×2)"}, "along_the_path": {"before": {"eV_against_the_top_on_the_structures_mesh": -0.55, "parting_Hf1–C10_Å": 2.33, "bonded": "Hf to 4 Hf and 1 N; C to 1 Hf (×4); C to 2 Hf"}, "top": {"eV_against_the_top_on_the_structures_mesh": 0.0, "parting_Hf1–C10_Å": 3.05, "bonded": "Hf to 4 Hf and 1 N; C to 1 Hf (×4)"}, "after": {"eV_against_the_top_on_the_structures_mesh": -0.69, "parting_Hf1–C10_Å": 4.51, "bonded": "Hf to 4 Hf and 1 N; C to 1 Hf (×4)"}}, "at_the_top": {"bonds_to_the_slab_Å": {"Hf1–N(s)": [2.2], "Hf1–Hf(s)": [3.06, 3.08, 3.22, 3.27], "C2–Hf(s)": [2.46], "C15–Hf(s)": [2.49], "C24–Hf(s)": [2.61], "C26–Hf(s)": [2.54]}, "own_bonds_Å": {"Hf1–C2": 2.4, "C6–C10": 1.51, "C10–C11": 1.43, "C11–C13": 1.39, "C13–C15": 1.43, "C10–C17": 1.43, "C15–C17": 1.44, "Hf1–C23": 2.58, "C19–C23": 1.49, "Hf1–C24": 2.31, "C23–C24": 1.46, "Hf1–C26": 2.27, "C24–C26": 1.52, "Hf1–C28": 2.39, "C26–C28": 1.47, "Hf1–C30": 2.62, "C23–C30": 1.4, "C28–C30": 1.43}, "bader_charge_e": -0.96, "bader_charges_e": {"Hf1": 1.59, "C2": -0.6, "C6": 0.04, "C10": -0.13, "C11": -0.06, "C13": -0.1, "C15": -0.26, "C17": -0.16, "C19": 0.04, "C23": -0.1, "C24": -0.42, "C26": -0.43, "C28": -0.24, "C30": -0.11}, "work_function_eV": {"clean": 2.87, "with_it": 3.02}, "d_band_centre_of_the_bonded_atoms_when_clean_eV": 1.44, "largest_move_of_a_slab_atom_Å": 0.16, "wavenumbers_cm-1": "67i 41 61 63 70 89 96 103 106 129 145 152 165 188 203 230 258 262 307 312 326 333 339 356 367 403 535 562 565 579 599 603 642 648 693 702 711 748 756 824 825 858 861 871 906 927 957 959 977 995 1009 1010 1015 1030 1051 1109 1130 1155 1199 1211 1240 1292 1307 1336 1338 1355 1357 1359 1378 1404 1422 1432 1436 1445 1455 1491 2794 2814 2876 2905 2917 2933 2934 2955 2970 2972 3007 3031 3082 3086 3103 3118 3135", "structure_Å": "Hf1 0.00 0.00 2.15; C2 0.69 2.28 2.42; H3 -0.06 3.08 2.38; H4 1.69 2.73 2.26; H5 0.76 1.98 3.49; C6 1.86 -0.50 5.11; H7 1.30 0.34 5.54; H8 2.63 -0.78 5.84; H9 1.18 -1.35 4.99; C10 2.55 -0.12 3.82; C11 3.37 1.04 3.72; H12 3.21 1.97 4.28; C13 4.45 0.78 2.88; H14 5.29 1.46 2.68; C15 4.30 -0.54 2.35; H16 5.16 -1.21 2.14; C17 3.10 -1.08 2.92; H18 2.85 -2.15 2.95; C19 -2.19 2.09 4.28; H20 -2.02 2.86 3.51; H21 -3.25 2.16 4.58; H22 -1.58 2.34 5.16; C23 -1.88 0.72 3.77; C24 -2.27 0.24 2.44; H25 -3.25 0.58 2.03; C26 -1.89 -1.23 2.38; H27 -2.65 -1.97 2.03; C28 -1.15 -1.48 3.63; H29 -0.80 -2.46 3.95; C30 -1.23 -0.31 4.44; H31 -0.81 -0.20 5.44; Hf(s) -2.17 1.15 -0.01; Hf(s) 1.01 1.94 0.01; Hf(s) -1.35 -2.00 0.02; Hf(s) 1.85 -1.20 -0.01; N(s) -0.17 -0.03 -0.04; Hf(s) 4.86 -0.41 -0.07"}}, "notes": ["Whatever has over nine atoms other than H is in a wider cell than the rest. Each energy is taken against its own cell's clean slab."], "run_times": ["a search for a fragment's poses with the learned potential PET-MAD (151 atoms): 1,500 s on 16 vCPUs (AMD EPYC).", "a search for a step's saddles with the learned potential PET-MAD (151 atoms): 4,680 s on 16 vCPUs (AMD EPYC).", "rev-vdW-DF2 search for a saddle and its ends in our DFT code, with the learned potential PET-MAD choosing the steps, 3 runs (151 atoms): 1,787 to 40,806 s each on 16 vCPUs (AMD EPYC, Intel Xeon).", "rev-vdW-DF2 relaxation of a slab in our DFT code (120 atoms): 125 s on 16 vCPUs (AMD EPYC).", "a run of our DFT code that needed more memory, 2 runs (120 to 151 atoms): 345 to 532 s each on 16 vCPUs (AMD EPYC, Intel Xeon).", "rev-vdW-DF2 single point on a slab in our DFT code, with a search for lower electronic states, 2 runs (120 to 151 atoms): 601 to 1,102 s each on 32 vCPUs (AMD EPYC, Intel Xeon).", "r²SCAN+rVV10 single point on a slab in our DFT code, with a search for lower electronic states, 2 runs (120 to 151 atoms): 994 to 1,584 s each on 16 vCPUs (Intel Xeon).", "optB88-vdW single point on a slab in our DFT code, with a search for lower electronic states, 2 runs (120 to 151 atoms): 323 to 509 s each on 16 vCPUs (Intel Xeon).", "RPBE single point on a slab in our DFT code, with a search for lower electronic states, 2 runs (120 to 151 atoms): 226 to 467 s each on 16 vCPUs (Intel Xeon).", "rev-vdW-DF2 single point on a slab in our DFT code, with a search for lower electronic states (120 atoms): 122 s on 16 vCPUs (AMD EPYC).", "searches for saddles and their ends with a learned potential, and not DFT (151 atoms): 62 s on one shared H100.", "rev-vdW-DF2 relaxation of a held top in our DFT code, with the learned potential PET-MAD choosing the steps (151 atoms): 2,016 s on 16 vCPUs (Intel Xeon).", "rev-vdW-DF2 force constants of an adsorbate by finite differences in our DFT code, 6 runs (151 atoms): 1,270 to 5,655 s each on 16 vCPUs (AMD EPYC, Intel Xeon)."]}